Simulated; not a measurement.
{"material": "amorphous SiO₂/largely crystalline HfO₂ with an oxide layer of 75% Ga and 25% Sc", "family": "dipole layers between amorphous silica and largely crystalline hafnia", "design": {"dopant": "Sc", "codopant": "Ga", "share": 75}, "added_cations_1e14_per_cm2": {"Ga": 5.44, "Sc": 1.81}, "method": "Learned potentials made this structure. NEP89 quenched the two films, and PET-MAD relaxed them, and then, with every mass set to 25 u, melted the middle of the stack at 5000 K, held it at 3200 K for 4.5 ps, cooled it to 1400 K in 9 ps and then to 100 K, and relaxed it. r²SCAN at 500 eV (PAW, Γ point, dipole correction) then relaxed it for up to 12 steps, towards 0.12 eV/Å. Atoms tagged 0 stayed where the potentials put them, and those tagged 2 moved as one body. The undoped stacks' and crystalline oxides' values were calculated beforehand in the DFT code, with the same PAW files. A threshold shift is the vacuum step of a blank, which is the same stack with a layer of HfO₂, less this stack's.", "check_against_measurements": "This method missed its check: for six elements, differences between mean shifts were 0.32 V off, where 0.25 was allowed and predicting no change gives 0.44. That supports a large change's direction, and not its size. The other quantities are unchecked. No measured shift was compared for Ga. Measured with Sc alone, in other stacks: −0.05 V for a whole film of its oxide, with fixed charge taken out (Adachi et al., ECS Transactions 11(4), 157, 2007).", "limits": "There is no silicon channel, gate metal or fixed charge, and the layer was put at the interface by hand. The potentials have no explicit long-range electrostatics. PET-MAD's energies favour large dipoles more than r²SCAN's do, so it probably exaggerates differences between layers. The slab's free faces can set its gap. The melt's height is fixed by an assumed volume for each oxide, which the added thickness mostly repeats.", "note": "This is one small glass. Its step scatters from glass to glass by 0.6 to 1.2 V, depending on the layer, so only the mean of many is a prediction. A state's shares are as the DFT code divides it among the atoms, and another division would give other shares.", "zero_of_the_shifts": "The blank only adds HfO₂ to HfO₂, which should shift nothing, yet its vacuum step lies 0.26 ± 0.05 V from that of the stack with no layer, for an unknown cause. So the zero of these shifts is unsure by about that much, and those from the blank were mostly more negative than the measured ones.", "threshold_shift_of_all_cells_V": {"mean": 0.043, "standard_error": 0.068, "cells": 127, "mean_from_the_stack_with_no_layer": 0.308}, "r2SCAN": {"vacuum_step_hafnia_less_silica_eV": -2.021, "slab_gap_eV": 4.547, "highest_filled_state_shares": {"O": 0.97, "Si": 0.03, "Hf": 0.0, "Ga": 0.0, "Sc": 0.0}, "lowest_empty_state_shares": {"O": 0.4, "Si": 0.0, "Hf": 0.59, "Ga": 0.0, "Sc": 0.0}, "threshold_shift_V": 0.919, "largest_force_left_eV_per_angstrom": 0.072, "dopants": {"Ga": {"effective_coordination_number": 4.25, "oxygen_bond_angstrom": 1.87, "share_of_its_oxygens_on_Si": 0.43, "share_of_its_oxygens_on_Hf": 0.52}, "Sc": {"effective_coordination_number": 5.17, "oxygen_bond_angstrom": 2.077, "share_of_its_oxygens_on_Si": 0.18, "share_of_its_oxygens_on_Hf": 0.73}}, "Si_O_Si_bridges": 41, "oxygens_on_one_Si": 14, "O_O_bonds": 0}, "structure_from_the_learned_potentials": {"cell_angstrom": [10.5, 10.5, 28.0], "elements": "O Si O Si O O Si Si O Si O Si O O O O Si O O O O Si Si O O O Si O O O O O Si O O O O Si O O O O Si O O Si Si Si O O O Si O O Si O O O O O O Si Si O O O O O Si Si Si Si O O O O O Hf O Hf O Hf O O O O Hf O O O Hf O O O Hf Hf O O O O O Hf O O O Hf O O O O O Hf Hf Hf Hf Hf Hf O O Hf O O O O Hf Hf O Hf O O Hf O Hf O O O O Hf Hf Hf O O O O Ga Ga Sc Ga O O O O O O O Sc O Ga Ga O O Ga O O", "tags": "11000111100000111010100001100110101010001001010000001100100111111111110012121112111122121221121111122122122212211212212221221212222211112212121111111111111111111111", "positions_angstrom": [[2.953, 8.839, 12.935], [7.079, 3.663, 10.8], [5.775, 4.204, 5.544], [0.482, 7.724, 6.187], [7.397, 4.171, 7.554], [3.068, 3.402, 9.797], [5.375, 10.331, 10.803], [1.531, 8.553, 12.228], [8.554, 0.473, 11.987], [7.151, 4.893, 6.107], [1.87, 5.605, 8.423], [2.647, 4.184, 8.433], [4.549, 8.046, 6.445], [10.038, 4.964, 7.419], [6.826, 2.613, 9.598], [7.246, 5.123, 10.123], [6.532, 6.531, 9.778], [0.224, 9.252, 5.643], [7.758, 7.602, 9.554], [6.677, 8.81, 7.558], [5.45, 9.934, 12.402], [1.114, 0.074, 6.096], [10.056, 5.0, 5.788], [2.691, 8.866, 8.348], [0.391, 0.531, 7.464], [1.526, 3.08, 13.991], [1.486, 2.947, 12.397], [0.072, 7.45, 7.763], [1.223, 1.496, 5.314], [10.372, 5.87, 10.026], [0.23, 2.04, 11.966], [8.544, 4.627, 5.283], [2.721, 9.676, 9.72], [0.797, 4.043, 5.307], [2.806, 2.106, 11.959], [3.434, 2.932, 5.599], [6.733, 10.035, 9.953], [5.918, 7.465, 7.076], [4.088, 4.281, 7.698], [10.306, 6.548, 5.305], [1.188, 6.975, 12.087], [8.363, 1.619, 7.649], [0.286, 5.98, 8.443], [1.404, 4.396, 11.655], [2.669, 10.062, 6.149], [8.887, 5.185, 14.026], [9.507, 0.617, 8.271], [7.537, 9.067, 8.904], [5.611, 6.534, 8.369], [2.092, 7.518, 6.135], [8.942, 9.605, 8.376], [4.738, 3.371, 6.501], [8.468, 3.073, 11.412], [9.727, 1.252, 9.748], [7.131, 2.637, 8.039], [1.788, 3.089, 7.561], [9.719, 5.347, 12.651], [5.706, 2.26, 7.272], [6.842, 6.506, 6.139], [4.029, 10.46, 17.199], [4.848, 1.352, 10.622], [9.33, 1.686, 11.259], [4.795, 2.729, 15.491], [5.775, 7.025, 11.109], [4.684, 4.167, 14.68], [1.559, 9.15, 10.715], [4.212, 9.357, 10.247], [2.553, 0.794, 9.591], [3.346, 1.943, 10.437], [0.399, 5.662, 11.572], [1.808, 2.898, 5.923], [3.081, 8.616, 6.783], [7.826, 8.438, 13.442], [2.182, 8.986, 22.713], [4.602, 1.48, 14.516], [5.683, 8.983, 22.709], [5.736, 5.476, 19.118], [0.433, 6.896, 18.624], [3.658, 7.71, 16.742], [3.933, 2.586, 22.275], [5.646, 2.69, 18.79], [3.905, 1.5, 18.554], [5.678, 7.954, 18.561], [9.173, 3.821, 14.937], [3.936, 4.056, 20.884], [7.435, 4.054, 20.893], [2.161, 4.202, 17.245], [2.191, 6.542, 22.657], [2.152, 0.185, 19.006], [0.432, 4.058, 20.896], [7.432, 2.581, 22.279], [0.522, 8.223, 17.108], [2.29, 7.946, 18.918], [9.182, 6.542, 22.664], [3.966, 6.742, 18.62], [0.393, 1.576, 18.488], [4.268, 5.193, 17.161], [7.388, 0.078, 17.099], [0.491, 0.205, 17.038], [2.186, 3.734, 22.705], [7.437, 1.329, 20.693], [4.029, 10.138, 14.095], [3.941, 6.584, 20.699], [0.425, 1.332, 20.698], [0.492, 2.931, 16.724], [5.685, 5.173, 21.181], [0.43, 9.304, 20.899], [7.436, 6.582, 20.702], [6.197, 2.839, 16.31], [3.931, 9.304, 20.892], [9.181, 3.733, 22.713], [9.237, 4.377, 17.117], [2.217, 9.337, 17.4], [3.934, 7.835, 22.285], [3.869, 6.145, 15.381], [0.432, 7.837, 22.292], [9.183, 5.174, 21.189], [9.196, 0.286, 19.036], [5.684, 1.29, 22.645], [7.433, 7.834, 22.289], [3.932, 1.329, 20.693], [5.874, 3.713, 11.871], [7.435, 9.301, 20.894], [5.684, 6.54, 22.658], [5.776, 9.363, 17.099], [0.431, 2.586, 22.283], [5.685, 0.16, 19.043], [5.684, 10.418, 21.176], [0.435, 6.584, 20.707], [9.181, 8.985, 22.717], [2.181, 10.421, 21.182], [5.68, 3.732, 22.706], [7.455, 6.754, 18.564], [2.222, 5.281, 15.49], [0.424, 5.389, 17.298], [9.121, 7.948, 18.795], [2.181, 1.294, 22.65], [9.181, 10.421, 21.182], [7.327, 1.422, 18.597], [2.186, 5.174, 21.183], [7.443, 7.962, 16.728], [9.179, 1.291, 22.656], [9.134, 5.43, 19.013], [8.935, 2.709, 18.21], [9.038, 9.933, 13.35], [8.318, 7.764, 15.101], [9.24, 9.429, 17.408], [0.072, 2.582, 14.9], [2.138, 2.677, 18.711], [7.372, 5.201, 17.154], [2.304, 5.4, 18.961], [9.303, 6.259, 15.182], [5.331, 9.069, 15.056], [0.359, 9.27, 13.142], [7.334, 5.45, 13.736], [5.962, 7.948, 12.79], [9.379, 9.272, 15.29], [0.574, 10.053, 14.981], [5.856, 4.175, 17.664], [3.63, 2.689, 16.688], [4.83, 6.474, 13.63], [5.693, 4.827, 13.246], [10.025, 0.953, 14.422], [2.338, 9.878, 15.306]]}, "structure_after_r2SCAN": {"cell_angstrom": [10.5, 10.5, 28.0], "elements": "O Si O Si O O Si Si O Si O Si O O O O Si O O O O Si Si O O O Si O O O O O Si O O O O Si O O O O Si O O Si Si Si O O O Si O O Si O O O O O O Si Si O O O O O Si Si Si Si O O O O O Hf O Hf O Hf O O O O Hf O O O Hf O O O Hf Hf O O O O O Hf O O O Hf O O O O O Hf Hf Hf Hf Hf Hf O O Hf O O O O Hf Hf O Hf O O Hf O Hf O O O O Hf Hf Hf O O O O Ga Ga Sc Ga O O O O O O O Sc O Ga Ga O O Ga O O", "tags": "11000111100000111010100001100110101010001001010000001100100111111111110012121112111122121221121111122122122212211212212221221212222211112212121111111111111111111111", "positions_angstrom": [[2.968, 8.88, 12.909], [7.1, 3.68, 10.784], [5.775, 4.204, 5.544], [0.482, 7.724, 6.187], [7.397, 4.171, 7.554], [3.073, 3.416, 9.798], [5.382, 10.35, 10.786], [1.548, 8.584, 12.202], [8.556, 0.526, 11.99], [7.151, 4.893, 6.107], [1.87, 5.605, 8.423], [2.647, 4.184, 8.433], [4.549, 8.046, 6.445], [10.038, 4.964, 7.419], [6.84, 2.617, 9.598], [7.26, 5.135, 10.106], [6.537, 6.536, 9.766], [0.224, 9.252, 5.643], [7.763, 7.604, 9.552], [6.677, 8.81, 7.558], [5.477, 9.955, 12.381], [1.114, 0.074, 6.096], [10.056, 5.0, 5.788], [2.691, 8.866, 8.348], [0.391, 0.531, 7.464], [1.56, 3.084, 13.977], [1.51, 2.965, 12.38], [0.072, 7.45, 7.763], [1.223, 1.496, 5.314], [10.375, 5.868, 10.026], [0.241, 2.078, 11.955], [8.544, 4.627, 5.283], [2.729, 9.698, 9.703], [0.797, 4.043, 5.307], [2.811, 2.096, 11.941], [3.434, 2.932, 5.599], [6.741, 10.042, 9.948], [5.918, 7.465, 7.076], [4.088, 4.281, 7.698], [10.306, 6.548, 5.305], [1.214, 7.006, 12.057], [8.363, 1.619, 7.649], [0.286, 5.98, 8.443], [1.434, 4.422, 11.662], [2.669, 10.062, 6.149], [8.901, 5.21, 13.995], [9.507, 0.617, 8.271], [7.537, 9.067, 8.904], [5.611, 6.534, 8.369], [2.092, 7.518, 6.135], [8.942, 9.605, 8.376], [4.738, 3.371, 6.501], [8.5, 3.114, 11.387], [9.741, 1.258, 9.743], [7.131, 2.637, 8.039], [1.788, 3.089, 7.561], [9.744, 5.388, 12.637], [5.706, 2.26, 7.272], [6.842, 6.506, 6.139], [4.079, 10.505, 17.156], [4.863, 1.371, 10.604], [9.345, 1.717, 11.243], [4.823, 2.773, 15.427], [5.774, 7.029, 11.092], [4.688, 4.209, 14.622], [1.559, 9.198, 10.7], [4.214, 9.38, 10.246], [2.577, 0.814, 9.555], [3.359, 1.953, 10.419], [0.428, 5.686, 11.561], [1.808, 2.898, 5.923], [3.081, 8.616, 6.783], [7.867, 8.474, 13.412], [2.233, 9.04, 22.654], [4.627, 1.513, 14.468], [5.733, 9.038, 22.65], [5.776, 5.508, 19.061], [0.487, 6.937, 18.568], [3.68, 7.758, 16.704], [3.984, 2.641, 22.217], [5.691, 2.734, 18.723], [3.944, 1.552, 18.492], [5.719, 7.991, 18.51], [9.18, 3.834, 14.885], [3.986, 4.11, 20.826], [7.485, 4.109, 20.835], [2.192, 4.241, 17.181], [2.242, 6.597, 22.599], [2.197, 0.234, 18.951], [0.482, 4.113, 20.838], [7.482, 2.636, 22.221], [0.581, 8.257, 17.062], [2.341, 7.996, 18.887], [9.232, 6.596, 22.606], [4.011, 6.785, 18.564], [0.433, 1.615, 18.426], [4.318, 5.248, 17.092], [7.44, 0.115, 17.05], [0.531, 0.245, 16.983], [2.236, 3.789, 22.646], [7.487, 1.384, 20.635], [4.063, 10.168, 14.057], [3.991, 6.638, 20.64], [0.475, 1.387, 20.64], [0.526, 2.968, 16.668], [5.736, 5.228, 21.123], [0.48, 9.359, 20.841], [7.486, 6.637, 20.644], [6.227, 2.891, 16.237], [3.982, 9.358, 20.834], [9.231, 3.788, 22.654], [9.278, 4.418, 17.054], [2.271, 9.374, 17.357], [3.984, 7.89, 22.227], [3.883, 6.204, 15.325], [0.483, 7.892, 22.234], [9.233, 5.228, 21.13], [9.245, 0.328, 18.985], [5.734, 1.344, 22.586], [7.483, 7.889, 22.231], [3.982, 1.384, 20.635], [5.901, 3.73, 11.859], [7.485, 9.356, 20.836], [5.734, 6.594, 22.6], [5.827, 9.402, 17.055], [0.481, 2.64, 22.224], [5.742, 0.203, 18.988], [5.734, 10.472, 21.117], [0.485, 6.639, 20.649], [9.231, 9.04, 22.658], [2.231, 10.476, 21.123], [5.73, 3.786, 22.647], [7.496, 6.791, 18.508], [2.248, 5.332, 15.443], [0.463, 5.419, 17.257], [9.165, 7.982, 18.738], [2.231, 1.348, 22.591], [9.231, 10.476, 21.124], [7.375, 1.466, 18.539], [2.236, 5.229, 21.124], [7.477, 7.991, 16.683], [9.229, 1.346, 22.598], [9.173, 5.469, 18.956], [8.976, 2.746, 18.15], [9.067, 9.973, 13.329], [8.36, 7.787, 15.061], [9.284, 9.465, 17.368], [0.084, 2.602, 14.854], [2.174, 2.723, 18.657], [7.412, 5.237, 17.103], [2.354, 5.445, 18.896], [9.32, 6.266, 15.168], [5.356, 9.093, 15.023], [0.381, 9.297, 13.123], [7.352, 5.5, 13.698], [6.005, 7.971, 12.754], [9.412, 9.292, 15.273], [0.604, 10.073, 14.95], [5.893, 4.218, 17.591], [3.67, 2.731, 16.634], [4.862, 6.518, 13.591], [5.71, 4.876, 13.202], [10.04, 0.968, 14.395], [2.371, 9.929, 15.267]]}, "run_times": ["melt and quench of 2 cells with the learned potential PET-MAD, 64 runs (164 atoms): 2,055 to 5,384 s each on 4 vCPUs (AMD EPYC, Intel Xeon).", "r²SCAN relaxation, 128 runs (164 atoms): 103 to 858 s each on 16 vCPUs (AMD EPYC, Intel Xeon).", "HSE06 single point, 4 runs (164 atoms): 388 to 704 s each on 16 vCPUs (AMD EPYC, Intel Xeon)."]}